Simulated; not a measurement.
{"formula": "SrPaNbO6", "space_group": "P-31c", "property": "electric field gradients and quadrupole couplings", "method": {"name": "r²SCAN", "program": "dft", "known_error": "In our tests on 74 crystals, 83 quadrupole couplings of various elements lay typically 10% from the measured ones, and within 25% four times in five, though small ones can be far off."}, "notes": ["The gradients are for atoms at rest. Vzz is the tensor's principal value of largest size. A coupling is the size of eQVzz/h, for the isotope's tabulated quadrupole moment Q (Stone, IAEA, INDC(NDS)-0833, 2021). The gradients are calculated with harder PAW data than usual, which can change the gradients at elements other than Pa by about a tenth.", "Spin–orbit coupling is left out, which can move the gradients at and beside Pa. In our tests it moved some heavy elements' by next to nothing, and Bi's in Bi₂Se₃ by over half.", "The remaining notes are on the crystal's structure and ground state.", "Few compounds of Pa have been made, so a missing competing phase is likelier than usual.", "Where empty 5f levels set the gap, that in r²SCAN can be far narrower than a hybrid functional's, and we haven't tested it against measurement.", "With spin–orbit coupling a gap in r²SCAN is usually too narrow, so it needn't be nearer the real one than the gap without."], "caution": "Some of these results are doubtful; see the notes after them.", "values": {"sites": {"Sr": {"Vzz_1e21_V_per_m2": 0.53, "asymmetry": 0.0, "isotope": "87Sr", "quadrupole_coupling_size_MHz": 3.94, "highest_NQR_line_MHz": 0.657}, "Pa": {"Vzz_1e21_V_per_m2": 47.9, "asymmetry": 0.0, "Vzz_axis": "along c"}, "Nb": {"Vzz_1e21_V_per_m2": 3.57, "asymmetry": 0.0, "isotope": "93Nb", "quadrupole_coupling_size_MHz": 27.6, "highest_NQR_line_MHz": 4.6}, "O": {"Vzz_1e21_V_per_m2": 0.88, "asymmetry": 0.81, "isotope": "17O", "quadrupole_coupling_size_MHz": 0.544, "highest_NQR_line_MHz": 0.149}}}, "structure": {"cell": {"a": 5.652, "c": 10.201}, "sites": [["Sr", "2b", 0, 0, 0], ["Pa", "2c", "1/3", "2/3", 0.25], ["Nb", "2d", "2/3", "1/3", 0.25], ["O", "12i", 0.023, 0.3839, 0.6443]], "relaxed_in": "r²SCAN", "starting_structure": "a calculated one from the Alexandria database"}, "ground_state": {"method": "r²SCAN", "program": "dft", "energy_above_hull_meV_per_atom": 99, "magnetic_order": "none"}, "notes_on_the_results": {"notes": ["Where the asymmetry is near 1, Vzz's sign and axis say little."]}, "run_times": {"this_property": ["r²SCAN single point with electric field gradients (18 atoms, 196 k-points, 800 eV cutoff): 56 s on 4 vCPUs (Intel Xeon)."]}}